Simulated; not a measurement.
{"formula": "Ba2AgP", "space_group": "R-3m", "property": "electric field gradients and quadrupole couplings", "method": {"name": "r²SCAN+rVV10", "program": "dft", "known_error": "In our tests on 74 crystals, 83 quadrupole couplings of various elements lay typically 10% from the measured ones, and within 25% four times in five, though small ones can be far off."}, "notes": ["The gradients are for atoms at rest. Vzz is the tensor's principal value of largest size. A coupling is the size of eQVzz/h, for the isotope's tabulated quadrupole moment Q (Stone, IAEA, INDC(NDS)-0833, 2021)."], "caution": "The crystal's structure or ground state is in some doubt; see the notes after the results.", "structure": {"cell": {"a": 4.685, "c": 23.815}, "sites": [["Ba", "6c", 0, 0, 0.2371], ["Ag", "3a", 0, 0, 0], ["P", "3b", 0, 0, 0.5]], "relaxed_in": "r²SCAN+rVV10", "starting_structure": "a calculated one from the Alexandria database"}, "values": {"sites": {"Ba": {"Vzz_1e21_V_per_m2": 3.97, "asymmetry": 0.0, "Vzz_axis": "along c", "isotope": "137Ba", "quadrupole_coupling_size_MHz": 22.7, "highest_NQR_line_MHz": 11.3}, "Ag": {"Vzz_1e21_V_per_m2": 0.64, "asymmetry": 0.0}, "P": {"Vzz_1e21_V_per_m2": 1.25, "asymmetry": 0.0}}}, "ground_state": {"method": "r²SCAN+rVV10", "program": "dft", "energy_above_hull_meV_per_atom": 129, "magnetic_order": "none"}, "notes_on_the_results": {"notes": ["The remaining notes are on the crystal's structure and ground state.", "At its size, the gap in r²SCAN+rVV10 is typically 20 to 40% too narrow, by our tests, and can be under half the real one."]}, "run_times": {"this_property": ["r²SCAN+rVV10 single point with electric field gradients (4 atoms, 256 k-points): 10 s on 4 vCPUs (AMD EPYC)."]}}